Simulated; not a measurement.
{"property": "XPS core-level shifts at a defect", "host": "hexagonal La₂O₃", "formula": "La2O3", "space_group": "P-3m1", "defect": "Sr on a site of La next to Zr on a site of La", "symbol": "Sr_La–Zr_La(0)", "charge": 0, "series": ["Core-level shifts of Sr in hexagonal La₂O₃", "Core-level shifts of Zr in hexagonal La₂O₃", "Core-level shifts of the host's atoms around a guest on a site of La next to Zr on a site of La in hexagonal La₂O₃"], "method": "Every value is calculated by DFT, and not measured, in the plane-wave PAW program VASP 6.6.1. The cell has 120 sites, on a lattice from r²SCAN in our DFT code, with one mean-value k-point, a cutoff of 410 eV and the PAW files La, O, Sr_sv and Zr_sv. The start is the lowest state of this charge in an earlier search of many sites, shapes and spins, in r²SCAN and HSE06. Its relaxation is in the meta-GGA r²SCAN, as a closed shell. That state's bonds, charges and core levels are used to choose at most three atoms, within 5.5 Å of the defect. On that structure, r²SCAN, the screened hybrid HSE06 and the GGA PBEsol give each one's binding energy as the difference of two total energies (ΔSCF), without and with a whole core hole. Its electron leaves the cell, the valence electrons relax, and the atoms and the other core electrons are held. The hole has no spin, and there is no spin–orbit coupling. Such an energy holds a constant of the PAW file, so only its shift is given, from a reference in the same supercell. Our own code aligns each cell with the perfect one by its far atoms' core levels, and takes out the potential of a charged defect's images, as Kumagai and Oba's point charges (Phys. Rev. B 89, 195205) in the crystal's calculated static permittivity. Bader charges are from critic2, with the smooth valence density summed in the whole density's basins, so they can differ from all-electron ones. The warm-ups start from neutral atoms' density, which in a charged cell draws a harmless warning from VASP's mixer (BRMIX).", "definitions": "A positive shift is to a higher binding energy. It's that between two peaks of one sample, with one Fermi level, in the limit of few defects. A defect that moves the Fermi level also moves all the peaks together, which isn't counted. A charged defect's own potential is counted, with no screening by free carriers or by a nearby defect of the other sign. The initial-state part is from the Kohn–Sham core level in the ground state, and the screening part is the rest, which is negative where the electrons screen the hole better than at the reference. The final state is the one that an SCF with a closed shell reached, and there are no satellites, widths or intensities. Few atoms lie beside a dilute defect, so a shift doesn't show that its peak could be seen. A small v is a vacancy.", "lab_check": "This method missed its lab check, whose mark was a mean miss of 25%. On 36 shifts of a host's atom with one or two known bonds changed, r²SCAN's mean miss was 0.63 eV, or 56% of the measured shifts' mean size (59% in HSE06 and 52% in PBEsol). Of the 34 that were measured at 0.3 eV or more, it gave 33 the right sign and 1 almost no shift, but it gave the smaller shift of Si–H in silicon the wrong sign. All are lines of O, C, Si, Ge or As, so no metal's line was checked, and none was measured at a lone defect in a bulk crystal. They are of the same bond at a surface, at an interface or in a film, where its strain, screening and charge differ. Our shift was too large in 13 of the 14 where our defect was charged (mostly O–H), and too small in 15 of the 22 where it was neutral. On 6 shifts between two forms of a guest, mostly in heavily doped or implanted samples, r²SCAN's mean miss was 2.55 eV (89%), with every sign right. Most of that miss is from two shifts in SiO₂ between forms of opposite charge, which it made about 2.5 times too large.", "known_error": "In our tests in r²SCAN, a cell about twice as large moved 35 shifts at 16 charged defects by a mean 0.02 eV (1.5% of their mean size) and at most 0.08, and 12 shifts at 6 neutral ones by a mean 0.04 eV (6%) and at most 0.15, at a deep defect in silicon. A cutoff of 600 eV with harder PAW files for the light elements moved 20 shifts by a mean 0.01 eV (0.7%). Like atoms' core levels in the perfect cells differ by up to 0.04 eV, and mostly by under 0.01, so a shift of under 0.1 eV means little. Searching 61 defects again, with three times the random moves, found a lower state at 7 of their 183 stable charges (4%).", "lines": [{"line": "Sr 3d", "atom": "Sr1", "which": "the defect's own Sr", "neighbours_in_r²SCAN": "7 O at 2.42 to 2.97 Å", "Bader_charge_in_r²SCAN_e": 1.58, "against": "the line of Sr_La(-1) in the same crystal", "shift_eV": {"r²SCAN": 0.27, "HSE06": 0.29, "PBEsol": 0.26}, "agreement_between_methods": "The three methods agree on the sign. They span 0.03 eV, or 11% of their mean size.", "parts_in_r²SCAN_eV": {"initial_state": 0.25, "screening": 0.02}, "alignment_and_images_included_in_r²SCAN_eV": 0.06, "reference_sites_in_r²SCAN": [{"neighbours": "7 O at 2.44 to 2.85 Å", "Bader_charge_e": 1.57}]}, {"line": "Zr 3d", "atom": "Zr2", "which": "the defect's own Zr", "neighbours_in_r²SCAN": "5 O at 2.04 to 2.20 Å", "Bader_charge_in_r²SCAN_e": 2.53, "against": "the line of Zr_La(+1) in the same crystal", "shift_eV": {"r²SCAN": -0.24, "HSE06": -0.24, "PBEsol": -0.23}, "agreement_between_methods": "The three methods agree on the sign. They span 0.01 eV, or 4% of their mean size.", "parts_in_r²SCAN_eV": {"initial_state": -0.31, "screening": 0.07}, "alignment_and_images_included_in_r²SCAN_eV": -0.2, "reference_sites_in_r²SCAN": [{"neighbours": "6 O at 2.06 to 2.24 Å", "Bader_charge_e": 2.58}]}, {"line": "O 1s", "atom": "O6", "which": "the O whose bonds the defect changes most, or one of several such, which is on or near a site of its own, 2.1 Å from the nearest part of the defect", "neighbours_in_r²SCAN": "1 Zr at 2.07 Å, 2 La at 2.38 Å and 1 Sr at 2.45 Å", "Bader_charge_in_r²SCAN_e": -1.36, "against": "the line of O on the same kind of site in the perfect crystal", "shift_eV": {"r²SCAN": 0.31, "HSE06": 0.32, "PBEsol": 0.28}, "shift_from_the_mean_line_of_all_its_sites_eV": {"r²SCAN": 0.44, "HSE06": 0.45, "PBEsol": 0.41}, "agreement_between_methods": "The three methods agree on the sign. They span 0.04 eV, or 13% of their mean size.", "parts_in_r²SCAN_eV": {"initial_state": 0.18, "screening": 0.13}, "alignment_and_images_included_in_r²SCAN_eV": -0.15, "reference_sites_in_r²SCAN": [{"share": 0.33, "neighbours": "6 La at 2.73 Å", "Bader_charge_e": -1.44, "shift_from_the_mean_eV": -0.26}, {"is_this_atom's": true, "share": 0.67, "neighbours": "4 La at 2.37 to 2.45 Å", "Bader_charge_e": -1.36, "shift_from_the_mean_eV": 0.13}]}], "structure_in_r²SCAN": {"shape": "One Sr lies on a 7-fold site of La, with 7 O at 2.42 to 2.97 Å. One Zr lies 0.35 Å from a 7-fold site of La, with 5 O at 2.04 to 2.20 Å. Those two atoms are 3.76 Å apart.", "largest_force_eV_per_Å": 0.03, "triplet_above_the_closed_shell_at_this_structure_and_k_point_eV": 4.32, "nearest_and_most_shifted_atoms": {"columns": "atom, x, y and z (Å from the defect's middle), Bader charge (e), and initial-state shift (eV; La 3d, O 1s, Sr 3d and Zr 3d) from its own site in the perfect crystal, or for one of the defect's own atoms from its reference", "rows": ["Sr1 0.000 1.196 1.454 +1.58 +0.25", "Zr2 0.000 -1.196 -1.454 +2.53 -0.31", "O3 0.000 0.843 -1.493 -1.37 +0.26", "O4 -1.862 -2.004 -1.066 -1.36 +0.31", "O5 1.863 -2.003 -1.067 -1.36 +0.31", "O6 0.000 -1.105 0.614 -1.36 +0.18", "O7 0.000 -2.785 -2.971 -1.43 +0.21", "O8 -1.933 2.386 0.627 -1.39 -0.16", "O9 1.934 2.385 0.626 -1.39 -0.16", "O10 -2.007 0.036 2.901 -1.45 -0.08", "O11 2.010 0.035 2.900 -1.45 -0.08", "O12 0.002 3.617 2.954 -1.45 -0.06", "O13 -2.229 0.128 -3.366 -1.42 -0.16", "O14 2.230 0.129 -3.368 -1.42 -0.16", "O15 0.001 1.248 5.067 -1.37 +0.09", "La16 -1.999 -2.119 1.423 +2.09 -0.05", "La17 1.984 -4.349 -1.738 +2.08 +0.19", "La18 -1.984 -4.351 -1.737 +2.08 +0.18"]}, "references": {"Sr_La(-1)": "One Sr lies on a 7-fold site of La, with 7 O at 2.44 to 2.85 Å.", "Zr_La(+1)": "One Zr lies on a 7-fold site of La, with 6 O at 2.06 to 2.24 Å."}, "primitive_cell_Å": ["3.9352 0.0000 0.0000", "-1.9676 3.4080 0.0000", "0.0000 0.0000 6.1270"], "supercell_matrix": [[2, 4, 0], [2, -2, 0], [-1, -2, -2]], "nearest_image_Å": 13.6}, "run_times": ["r²SCAN relaxation in VASP, with core levels and a triplet's single point, 3 runs (120 atoms): 1,831 to 5,527 s each on 16 vCPUs (AMD EPYC, Intel Xeon).", "r²SCAN relaxation of the perfect cell in VASP, with core levels (120 atoms): 1,021 s on 16 vCPUs (AMD EPYC).", "r²SCAN single point in VASP, and its Bader charges in critic2, 4 runs (120 atoms): 481 to 2,693 s each on 16 vCPUs (AMD EPYC).", "r²SCAN single points without a core hole and with each, in VASP, from a semilocal warm-up, 4 runs (120 atoms): 1,862 to 3,779 s each on 16 vCPUs (AMD EPYC, Intel Xeon).", "HSE06 single point without a core hole, in VASP, from a semilocal warm-up, 4 runs (120 atoms): 1,283 to 1,800 s each on 16 vCPUs (AMD EPYC, Intel Xeon).", "HSE06 single point with a core hole, in VASP, from a semilocal warm-up, 7 runs (120 atoms): 1,027 to 2,911 s each on 16 vCPUs (AMD EPYC, Intel Xeon).", "PBEsol single points without a core hole and with each, in VASP, from a semilocal warm-up, 4 runs (120 atoms): 351 to 1,007 s each on 16 vCPUs (AMD EPYC, Intel Xeon).", "PBEsol single point without a core hole, in VASP, from a semilocal warm-up (120 atoms): 292 s on 16 vCPUs (AMD EPYC)."]}